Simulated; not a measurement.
{"formula": "Yb3TlN", "space_group": "Pm-3m", "property": "electric field gradients and quadrupole couplings", "method": {"name": "r²SCAN", "program": "dft", "known_error": "In our tests on 74 crystals, none a known magnet or with a U, 83 quadrupole couplings lay typically 10% from the measured ones, but small ones can be far off, and in four salts with nearly degenerate d orbitals Fe's Mössbauer splittings were mostly 1.6 to 3 times too large."}, "notes": ["The gradients are for atoms at rest. Vzz is the tensor's principal value of largest size, in 10²¹ V/m², and η its asymmetry.", "Nothing at Yb counts as a value, since the f shell may be partly filled, and this calculation can't be relied on for which of its orbitals are filled.", "Vzz at other sites: Tl 0 by symmetry, N 0 by symmetry.", "Spin–orbit coupling is left out, which can move the gradients at and beside Yb and Tl. In our tests it moved some heavy elements' by next to nothing, and Bi's in Bi₂Se₃ by over half.", "The gradients are those of the magnetic state, whose order, uneven filling of the orbitals or slight distortion can give a site a gradient or an asymmetry that the structure's symmetry forbids.", "The remaining notes are on the crystal's structure and ground state.", "r²SCAN binds trivalent Yb too weakly, by about 0.6 eV for each Yb atom beyond its usual error, and divalent YbCl₂ by 0.4, in our tests against measurement. It also puts Yb's filled 4f levels too high, which narrows the gap of a compound of divalent Yb or closes it."], "caution": "Some of these results are doubtful; see the notes after them.", "structure": {"cell": {"a": 4.793}, "sites": [["Yb", "3c", 0, 0.5, 0.5], ["Tl", "1a", 0, 0, 0], ["N", "1b", 0.5, 0.5, 0.5]], "relaxed_in": "r²SCAN", "starting_structure": "a calculated one from the Alexandria database"}, "values": {"sites": null}, "ground_state": {"method": "r²SCAN", "program": "dft", "energy_above_hull_meV_per_atom": 0, "magnetic_order": "ferromagnetic"}, "notes_on_the_results": {"notes": ["At Yb, Vzz = −41.2 along ⟨100⟩ (towards a neighbouring N) and η = 0.", "At another element's site that isn't called unsure, a coarser mesh of k-points may change the gradient by up to a quarter, or by 0.04 × 10²¹ V/m² where it is small.", "The remaining notes are on the crystal's structure and ground state.", "DFT often gives a metal weak moments that the real one lacks, so this one's may not be real.", "Spin–orbit coupling takes the ground state's density of states at the Fermi level from 2.39 to 3.85 per eV per atom. So large a change may come from a sharp peak, and is then unreliable.", "Spin–orbit coupling takes the ground state's largest spin moment from 0.43 to 0.29 μB."]}, "run_times": {"this_property": ["r²SCAN single point with electric field gradients (5 atoms, 3,456 k-points, spin-polarised): 2.4 min on 16 vCPUs (Intel Xeon).", "r²SCAN single point with electric field gradients (5 atoms, 13×13×13 k-mesh, spin-polarised): 3.4 min on 4 vCPUs (Intel Xeon).", "Together these used 52 vCPU-minutes."]}}